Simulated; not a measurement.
{"formula": "Cu3MgMn4O12", "space_group": "Im-3", "property": "magnetic ground state among collinear orders", "method": {"name": "r²SCAN+U (U = 3 eV on Cu and 1.7 eV on Mn)", "program": "dft", "known_error": "On oxides and halides with a U in our tests, it told rightly whether a magnet has a net moment or is an antiferromagnet in 158 of 184, missed measured ordered moments by 0.3 μB on average, and gave an order to 10 of 11 that really have none. Its competing phases and elements may have used any of our builds. Put on one zero, their energies agreed within 0.13 meV per atom in nine of ten, but about one magnetic run in fifty ended in another state."}, "notes": ["The moments are spins alone, and a site's is that within a sphere whose radius is about 0.4 of its atom's shortest bond.", "In our tests on ten oxides and oxychlorides of divalent Cu, the gap in r²SCAN with a U missed measured ones by 0.4 eV on average, and was from 1.0 too narrow to 0.4 too wide.", "Where Cu is beyond divalent, the gap and the moments can be false: r²SCAN with a U gave both to LaCuO₃, whose films are paramagnetic metals (Wang et al., arXiv:2504.07369, 2025)."], "caution": "Some of these results are doubtful; see the notes after them.", "structure": {"cell": {"a": 7.165}, "sites": [["Cu", "6b", 0, 0.5, 0.5], ["Mg", "2a", 0, 0, 0], ["Mn", "8c", 0.25, 0.25, 0.25], ["O", "24g", 0, 0.1799, 0.2982]], "relaxed_in": "r²SCAN+U (U = 3 eV on Cu and 1.7 eV on Mn)", "starting_structure": "a calculated one from the Alexandria database"}, "values": {"magnetic_order": "ferrimagnetic", "kind_of_order_is_decided_in_this_method": true, "net_moment_μB_per_formula_unit": 9.0, "magnetisation_T": 0.57, "site_moments_μB": {"Cu": -0.66, "Mn": 2.57, "O": -0.06}, "list_of_orders": [{"order": "the ground state's order (spins opposed in all of the Cu–Mn pairs at 3.11 Å and none of the Mn–Mn pairs at 3.60 Å)", "energy_meV_per_magnetic_atom": -71}, {"order": "spins opposed in 3/4 of the Cu–Mn pairs at 3.11 Å and half of the Mn–Mn pairs at 3.60 Å", "energy_meV_per_magnetic_atom": -55}, {"order": "spins opposed in half of the Cu–Mn pairs at 3.11 Å and 1/3 of the Mn–Mn pairs at 3.60 Å", "energy_meV_per_magnetic_atom": -39}, {"order": "spins opposed in half of the Cu–Mn pairs at 3.11 Å and all of the Mn–Mn pairs at 3.60 Å", "energy_meV_per_magnetic_atom": -37}, {"order": "parallel spins", "energy_meV_per_magnetic_atom": 0}]}, "ground_state": {"method": "r²SCAN+U", "program": "dft", "energy_above_hull_meV_per_atom": 63}, "notes_on_the_results": {"notes": ["By their coarse meshes of k-points, the list's energies can be several meV off.", "Spins are opposed in all of the Cu–Mn pairs at 3.10 Å and in none of the Cu–Cu pairs at 3.58 Å. The pairs that O bridges at over 140° are Mn–O–Mn at 3.58 Å (142°), all parallel.", "This is the lowest state found from 12 collinear starts. The list's distances and energies, per Cu or Mn atom, are from rougher runs with fewer k-points, on the structure relaxed from parallel spins. With the two compared states relaxed and with the full k-points, this state lies 73 meV per Cu or Mn atom below parallel spins. The list leaves out further states, from −37 up.", "The electrons with a U may settle in several states, and this is the lowest that a search found in this cell."]}}